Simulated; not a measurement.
{"formula": "HfP2S6", "space_group": "Fdd2", "property": "large polarons", "method": {"name": "r²SCAN+rVV10, by Fröhlich's model and Feynman's solution of it, from the band masses, the Born charges and the vibrations at Γ, with the response to a field in r²SCAN", "program": "dft", "known_error": "In our tests on six simple semiconductors and halides, the electrons' coupling lay within 20% of the value that follows from measurements in five (listed by Devreese, arXiv:cond-mat/0004497) and was half of it in CuCl (whose measured phonon we took from memory), and holes, edges of d or f bands and compounds of Pb, Bi or Po weren't tested."}, "notes": ["Spin–orbit coupling is left out. Where an edge is made of the levels of Hf, other than s levels, it can change that carrier's mass severalfold, and the other values change with the mass.", "Masses are in electron masses, at the polar phonons' energy from each band edge, and α is the Fröhlich coupling. The model leaves out short-range forces, which can trap a carrier whatever its α.", "Here k is in the reciprocal vectors of the cell that is given.", "The remaining notes are on the crystal's structure and ground state.", "The gap in r²SCAN+rVV10 is typically 20 to 30% too narrow, by our tests."], "caution": "Some of these results are doubtful; see the notes after them.", "structure": {"cell": {"a": 7.678, "b": 11.352, "c": 21.563}, "sites": [["Hf", "8a", 0, 0, 0], ["P", "16b", 0.1121, 0.0615, 0.1615], ["S", "16b", 0.0137, 0.2226, 0.9858], ["S", "16b", 0.0091, 0.2254, 0.1694], ["S", "16b", 0.012, 0.2726, 0.331]], "relaxed_in": "r²SCAN+rVV10", "starting_structure": "a calculated one from the Materials Project"}, "values": {"electron_frohlich_coupling": 2.02, "electron_polaron_binding_meV": 72, "electron_polaron_mass_m_e": 2.5, "hole_frohlich_coupling": 2.08, "hole_polaron_binding_meV": 75, "hole_polaron_mass_m_e": 2.9, "mean_longitudinal_polar_phonon_meV": 35}, "ground_state": {"method": "r²SCAN+rVV10", "program": "dft", "energy_above_hull_meV_per_atom": 0, "magnetic_order": "none"}, "notes_on_the_results": {"notes": ["ε∞ is 4.79 and ε₀ is 7.57, and 1/ε∞ − 1/ε₀, as a mean over directions, is 0.0754. The longitudinal polar modes that screen most lie between 15 and 75 meV. One mean stands for them only roughly.", "Electrons, at Γ: the conductivity mass is 1.5, and α uses ⟨√m⟩² = 1.7. Summed over the polar modes, α is 2.02, and with a mean phonon of 35 meV the length √(ħ/2mω) is 8.0 Å. The polaron is bound by 72.5 meV, and its mass is 2.5. With the band's anisotropy, the coupling adds to the polaron's mass, to first order, as α = 2.60 would in a round band. By direction and band, the masses run from about 0.75 to 14 or more, so one mass stands for them only roughly. The band is no ellipsoid, and by a rough estimate its warping could change the polaron's mass by a tenth to a fifth. Another valley at a point near k = (0.58, 0, 0), 0.09 eV further from the gap, is left out.", "Holes, at a point near k = (0.47, 0.29, 0): the conductivity mass is 1.9, and α uses ⟨√m⟩² = 1.8. Summed over the polar modes, α is 2.08, and with a mean phonon of 35 meV the length √(ħ/2mω) is 7.7 Å. The polaron is bound by 74.9 meV, and its mass is 2.9. By direction and band, the masses run from about 1.2 to 3.6 or more, so one mass stands for them only roughly.", "Each band within 0.12 eV of an edge is calculated out to 0.4 Å⁻¹ from it, and interpolated smoothly between the calculated directions. The conductivity mass is from the carriers' mean squared speed in those bands, by Boltzmann's weights. Their kT is set to two fifths of the phonons' energy, so that a parabolic band's current would be carried at that energy.", "For the coupling and the range of masses, a band is taken as a parabola in each direction, which understates α and the polaron's mass where it flattens further out. Where it doesn't reach the phonons' energy, the parabola is fitted where it comes nearest to that, and is rough. In the coupling, a split-off band counts by its Boltzmann factor at 300 K, or is left out if it's over 0.04 eV away and flat in some direction. A polaron's mass is the conductivity mass times the factor that Feynman's whole solution gives for the ellipsoid that best fits its band.", "The stiffness against its softest strain is too small, or too uncertain, to tell whether the structure is mechanically stable."]}, "run_times": {"this_property": ["r²SCAN+rVV10 finite-difference Γ-point phonons with their ground state (18 atoms, 32 k-points): 2.0 min on 16 vCPUs (AMD EPYC).", "r²SCAN DFPT permittivity and Born charges with their ground state (18 atoms, 32 k-points, 32-point k-mesh for the density and further k-points of its own for the field's response): 76 s on 4 vCPUs (Intel Xeon Platinum 8488C).", "r²SCAN+rVV10 single point with band energies, 2 runs (18 atoms, 24 k-points): 17 s (bands at 56 k-points) and 33 s (bands at 197 k-points) on 16 vCPUs (AMD EPYC).", "r²SCAN+rVV10 single point with band energies, 5 runs (18 atoms, 24 k-points): from 14 s (bands at 1 k-point) to 2.4 min (bands at 169 k-points) on 4 vCPUs, summing to 3.8 min.", "Together these used 66 vCPU-minutes."]}}